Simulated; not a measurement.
{"formula": "SrMgGe", "space_group": "Pnma", "property": "elastic stiffness", "method": {"name": "r²SCAN, from the stresses under strains of about 1% with the atoms relaxed, at 0 K", "program": "dft", "known_error": "In our tests of r²SCAN on semiconductors and insulators without moments, the bulk modulus was typically 6% from the measured one (167 crystals), and the shear modulus 4%, mostly too high (57)."}, "notes": ["The constants are the independent ones, in Voigt's notation, with x along a and y in the plane of a and b.", "The first three moduli are a polycrystal's, as Hill's means of Reuss's and Voigt's bounds, and they give the sound speeds and the Debye temperature. The hydrostatic bulk modulus is a single crystal's, in the limit of zero pressure. The minimum conductivity is Cahill's estimate of what vibrations alone would carry in the same solid fully disordered, at high temperature, and isn't the crystal's.", "An elastically stable crystal can still have unstable vibrations.", "The remaining notes are on the crystal's structure and ground state.", "A real form can lie above another if it is made at high pressure or temperature. DFT can also misrank two forms, as r²SCAN puts rutile above anatase, and hcp Co above bcc."], "caution": "The crystal's structure or ground state is in some doubt; see the notes after the results.", "structure": {"cell": {"a": 7.842, "b": 4.605, "c": 8.567}, "sites": [["Sr", "4c", 0.0151, 0.25, 0.1834], ["Mg", "4c", 0.1413, 0.25, 0.5629], ["Ge", "4c", 0.2803, 0.25, 0.8914]], "relaxed_in": "r²SCAN", "starting_structure": "a calculated one from the Materials Project"}, "values": {"bulk_modulus_GPa": 43.6, "shear_modulus_GPa": 34.8, "young_modulus_GPa": 82.4, "poisson_ratio": 0.19, "elastically_stable": true, "elastic_constants_GPa": {"C11": 103, "C12": 16.8, "C13": 20.3, "C22": 103, "C23": 34.1, "C33": 56.7, "C44": 46.9, "C55": 32.0, "C66": 41.2}, "density_g_per_cm3": 3.96, "hydrostatic_bulk_modulus_GPa": 42.3, "bulk_modulus_bounds_GPa": [42.3, 44.9], "shear_modulus_bounds_GPa": [32.8, 36.7], "universal_anisotropy_index": 0.67, "bulk_over_shear_modulus": 1.26, "young_moduli_along_x_y_z_GPa": [95.2, 81.9, 43.2], "linear_compressibilities_along_x_y_z_per_TPa": [6.51, 4.49, 12.6], "longitudinal_sound_speed_km_per_s": 4.76, "transverse_sound_speed_km_per_s": 2.96, "mean_sound_speed_km_per_s": 3.26, "debye_temperature_K": 329, "minimum_lattice_thermal_conductivity_W_per_m_K": 0.68}, "ground_state": {"method": "r²SCAN", "program": "dft", "energy_above_hull_meV_per_atom": 11, "magnetic_order": "none"}, "notes_on_the_results": {"notes": ["The remaining notes are on the crystal's structure and ground state.", "The crystal lies 11 meV per atom above another structure of this formula, one built by analogy with a form of BaMgGe, in space group P4/nmm.", "In r²SCAN, a gap as narrow as this crystal's is often half the real one, or less."]}, "run_times": {"this_property": ["r²SCAN relaxation in a fixed cell for the elastic constants, 6 runs (12 atoms, 728 k-points): from 78 s to 1.8 min (both of those: 3 steps) on 16 vCPUs (AMD EPYC), summing to 9.1 min."]}}